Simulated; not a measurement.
{"formula": "FeRh6Zn", "space_group": "P4/mmm", "property": "relaxed structure and formation energy", "method": {"name": "r²SCAN", "program": "dft", "known_error": "On magnetic metals in our tests, it missed measured formation enthalpies by 0.08 eV per atom and volumes by 2% on average. Its competing phases and elements may have used any of our builds. Put on one zero, their energies agreed within 0.13 meV per atom in nine of ten, but about one magnetic run in fifty ended in another state."}, "notes": ["A learned potential took the relaxation's first steps, and DFT finished it. No distortion of lower symmetry was looked for, except any that an order of spins or orbitals brings, so the crystal may be unstable against one.", "The hull is built from a list of measured and predicted phases of these elements, in the same method. Most of those were relaxed by a learned potential and then loosely by DFT, which in a few left the potential's cell as it was.", "In our tests the cohesive energies of 22 transition metals missed by 0.4 eV per atom on average, and a compound carries its elements' errors in proportion.", "The states at the Fermi level are averaged over about 0.1 eV.", "A label such as Rh1 counts that element's sites, in the structure's order.", "The formation energy is relative to ferromagnetic bcc Fe, fcc Rh and hcp Zn.", "Our list of phases has no other structure of this formula, so none was compared.", "r²SCAN puts the magnetic metals Cr, Fe and Co too low in energy beside many of their compounds, so one that has been made can seem unstable, most of all where that element is among its competing phases. In our tests, the formation energies of CoSb, Co₂P, Zr₂Co, HfCo₂, FeGe, FeSi and Cr₃Si lay about 0.1 to 0.2 eV per atom above measured ones, but those of Pt's alloys with Cr or Fe (CrPt₃, FePt, FePt₃ and Fe₃Pt) lay about as far below.", "r²SCAN can give a metal moments that are too large, or that the real one lacks, and can choose the wrong order."], "values": {"formation_energy_eV_per_atom": -0.125, "energy_above_hull_meV_per_atom": 74, "cohesive_energy_eV_per_atom": 4.97, "band_gap_eV": 0.0, "states_at_fermi_level_per_eV_per_atom": 0.93, "unenhanced_sommerfeld_coefficient_mJ_per_K2_per_mol_of_atoms": 2.2, "density_g_per_cm3": 11.31, "volume_Å3_per_atom": 13.56, "magnetic_order": "antiferromagnetic", "kind_of_order_is_decided_in_this_method": true, "net_moment_μB_per_formula_unit": 0.0, "dimensions_of_bonding": 3, "is_polar": false, "nearest_neighbours_Å": {"Fe–Rh": 2.66, "Rh–Rh": 2.66, "Rh–Zn": 2.68}, "neighbours": {"Fe": "12 Rh (8 at 2.66 and 4 at 2.68 Å) [cuboctahedron]", "Rh1": "8 Rh at 2.66 Å and 4 Fe at 2.68 Å [cuboctahedron]", "Rh2": "4 Zn at 2.68 Å and 8 Rh at 2.69 Å [cuboctahedron]", "Rh3": "2 Fe at 2.66 Å, 8 Rh (2 at 2.66, 4 at 2.68 and 2 at 2.69 Å) and 2 Zn at 2.69 Å [cuboctahedron]", "Zn": "12 Rh (4 at 2.68 and 8 at 2.69 Å) [cuboctahedron]"}, "shortest_distances_of_other_pairs_Å": {"Fe–Fe": 3.78, "Zn–Zn": 3.78, "Fe–Zn": 3.79}, "lowest_mixture_of_other_formulas": [{"formula": "FeRh2Zn", "space_group": "Fm-3m", "share_of_atoms": 0.5, "formation_energy_eV_per_atom": -0.398, "structure_is_from": "the Materials Project"}, {"formula": "Rh", "share_of_atoms": 0.5}], "energy_above_that_mixture_meV_per_atom": 74}, "structure": {"cell": {"a": 3.784, "c": 7.576}, "sites": [["Fe", "1a", 0, 0, 0], ["Rh", "1c", 0.5, 0.5, 0], ["Rh", "1d", 0.5, 0.5, 0.5], ["Rh", "4i", 0, 0.5, 0.2467], ["Zn", "1b", 0, 0, 0.5]], "relaxed_in": "r²SCAN", "before_relaxation": {"source": "a calculated one from the Alexandria database", "space_group": "P4/mmm", "cell": {"a": 3.818, "c": 7.655}, "sites": [["Fe", "1a", 0, 0, 0], ["Rh", "1c", 0.5, 0.5, 0], ["Rh", "1d", 0.5, 0.5, 0.5], ["Rh", "4i", 0, 0.5, 0.245], ["Zn", "1b", 0, 0, 0.5]]}}, "run_times": {"relaxation_and_ground_state": ["The learned potential PET-OMat, first guess at the structure, which DFT may not use (8 atoms): 12 s on 4 vCPUs (AMD EPYC).", "r²SCAN single point, 9 runs: from 9 s (8 atoms, 432 k-points, light settings) to 29 s (8 atoms, 784 k-points, spin-polarised) on 4 vCPUs (AMD EPYC), summing to 2.5 min.", "r²SCAN single point, 5 runs (16 atoms, spin-polarised): from 9 s (243 k-points, light settings) to 19 s (392 k-points) on 16 vCPUs (AMD EPYC), summing to 65 s.", "r²SCAN relaxation, 3 runs (spin-polarised): from 12 s (8 atoms, 384 k-points, 5 steps) to 27 s (16 atoms, 392 k-points, 4 steps) on 16 vCPUs (AMD EPYC), summing to 53 s.", "r²SCAN single point with band energies (16 atoms, 392 k-points, bands at 111 k-points, spin-polarised): 36 s on 16 vCPUs (AMD EPYC).", "Together these used 52 vCPU-minutes."]}}